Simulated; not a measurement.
{"formula": "Ge2Sb2Te5", "space_group": "P-3m1", "property": "core-level binding energy in X-ray photoemission", "of": {"line": "Te 3d5/2"}, "method": {"name": "HSE06 without the valence electrons' spin–orbit coupling, with a core electron taken out of one atom in a supercell of 81 atoms, and the valence electrons relaxed (ΔSCF)", "program": "dft", "known_error": "In our tests without moments, this calculation in HSE06 put 15 measured lines of elements past Ti too low by 0.4 to 2.8 eV, so only differences between one element's crystals should be set against measurements."}, "notes": ["The hole leaves the supercell charged. The DFT code adds 0.03 eV for its periodic images, with the electrons' permittivity of 34.0 to 55.4 that it gives in r²SCAN.", "Counted from the valence band's top, an energy tells as much of that top as of the atom's charge, and a spectrum that is counted from the Fermi level would lie higher.", "If the valence band's top is mainly of the p states of Te, spin–orbit coupling would raise it, and the energy with it, by tenths of an eV.", "The sites of Te are numbered as the structure lists them, and a value without a site is the mean over its atoms.", "The energies are the calculation's own, with no measured line to set their scale. In the supercell, the DFT code's search for a lower state of the electrons was off. Satellites, vibrations and surfaces are left out.", "The remaining notes are on the crystal's structure and ground state.", "A crystal with this formula and space group has been made, but this one began from another, predicted structure, and needn't have the same arrangement of atoms.", "Without spin–orbit coupling, a narrow gap in r²SCAN+rVV10 of a compound of Sb, Te, Hg or Tl can be too wide as well as too narrow.", "With spin–orbit coupling a gap in r²SCAN+rVV10 is usually too narrow, so it needn't be nearer the real one than the gap without."], "values": {"binding_energy_from_the_valence_band_top_eV": 569.52, "binding_energy_from_the_valence_band_top_by_site_eV": {"Te1": 569.42, "Te2": 569.59, "Te3": 569.49}, "counted_from": "the valence band's top"}, "structure": {"cell": {"a": 4.246, "c": 17.214}, "sites": [["Ge", "2d", "1/3", "2/3", 0.0993], ["Sb", "2c", 0, 0, 0.3134], ["Te", "1a", 0, 0, 0], ["Te", "2d", "1/3", "2/3", 0.4126], ["Te", "2d", "1/3", "2/3", 0.8038]], "relaxed_in": "r²SCAN+rVV10", "starting_structure": "a calculated one from the Materials Project"}, "ground_state": {"method": "r²SCAN+rVV10", "program": "dft", "energy_above_hull_meV_per_atom": 17, "magnetic_order": "none"}, "notes_on_the_results": {"notes": ["The same calculation in plain r²SCAN gives a mean of 572.34 eV. Part of that difference is the core's own, and alike in all of the element's crystals."]}, "run_times": {"this_property": ["HSE06 single point (9 atoms, 98 k-points): 32 s on 16 vCPUs (AMD EPYC).", "r²SCAN DFPT permittivity and Born charges with their ground state (9 atoms, 144 k-points, 2,304-point k-mesh for the density and further k-points of its own for the field's response): 6.0 min on 16 vCPUs (AMD EPYC).", "pydefect, image-charge correction: 2 s on 4 vCPUs (Intel Xeon).", "HSE06 ΔSCF core-level binding energy from a ground state and a spin-polarised core-hole run, 3 runs (81 atoms, 9 k-points): 2.6 to 3.6 h each on 32 vCPUs (Intel Xeon), summing to 9.5 h.", "r²SCAN+rVV10 single point (9 atoms, 81 k-points): 16 s on 4 vCPUs (AMD EPYC).", "r²SCAN single point (9 atoms, 81 k-points): 20 s on 4 vCPUs (AMD EPYC).", "r²SCAN ΔSCF core-level binding energy from a ground state and a spin-polarised core-hole run, 3 runs (81 atoms, 9 k-points): 3.8 to 8.1 min each on 16 vCPUs (AMD EPYC), summing to 20 min.", "Together these used 311 vCPU-hours."]}}